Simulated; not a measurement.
{"material": "amorphous Sc₂O₃", "defect": "electrons trapped by the film itself, singly and as a closed-shell pair", "method": "These results are calculated by density functional theory, in the hybrid HSE06 unless a key names another functional. The film is modelled by 6 periodic cells, with no surface, which were chosen from 11 for a low energy and a wide gap. First the learned potential PET-MAD-S 1.6 quenched them from the melt at about 300 K/ps, with springs to keep hot anions from pairing. r²SCAN then aged each by keeping whichever of over 100 local disturbances lowered it, and r²SCAN+rVV10 relaxed it to zero stress. Plain r²SCAN then relaxed its atoms once more. Each site is one cell, with the deepest trap that was found in it at each charge. A pair can lie elsewhere than a single carrier, or switch several bonds, so U needn't be one trap's. Our plane-wave PAW DFT code relaxed each charge at fixed volume and spin, first in r²SCAN (500 eV) from distorted starts and from the neighbouring charges' structures, and then in HSE06 (450 eV) from the best of those, at Γ. Spin–orbit coupling and zero-point motion are left out. Charged cells have Kumagai and Oba's correction, and vertical levels that of Gake et al., both in our own code, with the film's dielectric constants from perturbation theory in r²SCAN, at Γ in one to three of its cells. A carrier that is trapped away from the defect gets a point charge of its own, even in a neutral cell. With a distant carrier the correction is rough, and can be off by more than the error stated below.", "known_error": "In our tests, mostly on vacancies, H and main-group guests in oxides and nitrides, a site's thermodynamic level in HSE06 moved by 0.05 eV in VASP at the same structures (root mean square), by 0.2 in a cell four times as large, and by 0.2 with 60% more starts, which moved a mean of six sites by 0.1. Most hardly moved, and a few by 1 eV or more. Those starts moved HSE06's vertical levels by 0.4 eV, and formation energies in both HSE06 and r²SCAN by 0.2, apart from two sites in Si₃N₄. Where we compared them, HSE06's gaps of such cells lay from about 1.5 eV under measured ones (SiO₂ and AlN) to about 1 over (Nb₂O₅), so whether a level near an edge is in a real film's gap isn't settled.", "check_against_measurements": "In HSE06, eleven vertical levels in amorphous oxides were 0.9 eV from measured absorption, photoemission and detrapping energies (root mean square), which misses our bar of 0.6, though an absorption also has the attraction that these leave out. The error in a change was 1.2 eV, against 2.1 for predicting none. HSE06's thermodynamic levels in two silicate glasses failed against redox potentials in melts: under 80% of pairs were in order, and changes were worse than predicting none. A melt compensates each charge and these cells don't, and the errors follow the defect's charge, by about 1 eV for each unit.", "definitions": "A level is the Fermi level at which two relaxed charges are equal in energy, whatever barrier lies between them. A vertical level keeps the atoms of its first charge, and has no attraction between electron and hole. Each method's edges are its own highest filled and lowest empty levels of the same cell with nothing added. They can be tail states, and they and the film's own traps can lie on the miscoordinated atoms that a fast quench leaves. U is the level at which a charge gains an electron less that at which it loses one. A carrier counts as spread if under about half of it lies in a sphere of 15 atoms' volume. So small a cell can't hold a shallow, hydrogen-like state. A state with no unpaired electron is spin-restricted. Each method has its own state of each charge, which is the lowest that it found, except that one with a spread carrier has to be 0.7 eV lower to count. Charges that weren't tried can be lower, as the film itself can trap further carriers. A bond is any contact within 0.45 Å of the covalent radii's sum that no third atom bridges at over 80°. But two cations, or two anions, that have two N or O neighbours in common count as bonded only if they share a filled orbital near the gap. An atom's spin or share is that in its Voronoi cell. Where a state lists contacts between the film's cations, two that have an N or O neighbour in common appear only if they share a filled orbital near the gap. A real bond can be missing from that list.", "charges_tried": ["0", "−1", "−2"], "site": "4 of 6", "the_host_cells_atoms_by_number_of_bonds_in_r2scan": {"O": {"3": 13, "4": 43, "5": 7}, "Sc": {"5": 8, "6": 32, "7": 2}}, "structure_before_relaxing_made_from_the_r2scan_host": {"lattice_angstrom": [[11.027, -0.122, -0.189], [-0.12, 10.62, 0.17], [-0.19, 0.171, 10.776]], "positions_angstrom": {"O1": [2.89, 3.08, 10.77], "O2": [1.71, 7.63, 6.31], "O3": [9.1, 9.19, 2.52], "O4": [2.95, 7.36, 9.34], "O5": [10.65, 0.15, 7.75], "O6": [8.34, 1.77, 1.38], "O7": [5.42, 10.42, 2.35], "O8": [5.38, 1.63, 0.07], "O9": [8.6, 3.64, 9.01], "O10": [4.48, 5.34, 0.27], "O11": [9.45, 4.36, 0.92], "O12": [4.14, 10.11, 10.25], "O13": [6.62, 3.95, 1.01], "O14": [6.63, 7.41, 5.62], "O15": [5.94, 8.07, 9.3], "O16": [0.76, 5.6, 4.47], "O17": [7.19, 2.51, 3.78], "O18": [2.58, 1.16, 2.16], "O19": [5.64, 10.41, 7.6], "O20": [5.43, 2.51, 8.28], "O21": [4.78, 2.36, 5.37], "O22": [0.58, 3.05, 1.67], "O23": [3.97, 7.84, 4.57], "O24": [7.42, 6.65, 0.58], "O25": [2.36, 10.09, 7.26], "O26": [10.72, 2.45, 6.21], "O27": [9.4, 1.03, 9.89], "O28": [2.3, 2.55, 6.88], "O29": [0.96, 5.65, 10.34], "O30": [1.84, 0.39, 9.85], "O31": [2.12, 5.39, 2.17], "O32": [0.4, 8.61, 9.09], "O33": [4.26, 7.55, 1.46], "O34": [9.73, 8.74, -0.01], "O35": [9.16, 7.34, 4.22], "O36": [3.1, 5.13, 5.84], "O37": [6.96, 10.06, 10.73], "O38": [10.52, 9.24, 5.62], "O39": [3.54, 4.68, 8.58], "O40": [1.35, 8.22, 3.77], "O41": [11.09, 0.06, 1.25], "O42": [9.83, 6.76, 6.66], "O43": [10.41, 6.72, 1.72], "O44": [6.25, 4.98, 9.05], "O45": [6.51, 7.95, 2.59], "O46": [0.88, 5.03, 7.56], "O47": [1.72, 0.42, 4.64], "O48": [4.54, 7.12, 7.3], "O49": [4.6, 2.7, 2.71], "O50": [0.0, 3.03, 9.31], "O51": [5.93, 4.58, 6.08], "O52": [9.88, 0.93, 3.95], "O53": [4.34, 10.42, 4.97], "O54": [9.8, 3.81, 3.63], "O55": [8.12, 8.81, 7.96], "O56": [1.45, 8.19, 0.75], "O57": [7.37, 5.39, 3.35], "O58": [1.94, 3.0, 3.96], "O59": [8.65, 4.44, 6.41], "O60": [4.61, 5.44, 3.57], "O61": [9.11, 6.43, 9.35], "O62": [7.87, 1.87, 6.7], "O63": [7.07, 10.08, 5.03], "Sc64": [2.46, 9.35, 9.08], "Sc65": [-0.14, 10.44, 10.15], "Sc66": [5.54, 8.98, 0.95], "Sc67": [8.99, 9.73, 4.45], "Sc68": [4.95, 6.31, 5.55], "Sc69": [5.68, 6.03, 1.89], "Sc70": [2.48, 6.34, 7.51], "Sc71": [3.37, 0.88, 0.34], "Sc72": [5.64, 3.76, 4.16], "Sc73": [2.7, 3.39, 2.0], "Sc74": [1.22, 3.93, 5.71], "Sc75": [6.25, 1.68, 1.88], "Sc76": [0.05, 4.94, 2.54], "Sc77": [2.6, 6.38, 3.9], "Sc78": [10.13, 2.63, 0.06], "Sc79": [8.93, -0.09, 0.85], "Sc80": [6.15, 0.87, 5.85], "Sc81": [5.58, 9.08, 4.0], "Sc82": [7.86, 8.22, 9.87], "Sc83": [9.63, 1.86, 7.99], "Sc84": [1.66, 4.04, 9.36], "Sc85": [8.2, 3.71, 2.39], "Sc86": [0.03, 7.37, 5.23], "Sc87": [7.08, 3.67, 7.59], "Sc88": [2.77, 6.6, 0.54], "Sc89": [10.04, 8.7, 7.46], "Sc90": [0.25, 8.77, 2.19], "Sc91": [6.23, 8.53, 7.34], "Sc92": [-0.27, 7.25, 10.59], "Sc93": [9.09, 2.5, 4.99], "Sc94": [2.58, 9.24, 5.36], "Sc95": [3.46, 1.41, 4.06], "Sc96": [4.05, 3.46, 6.97], "Sc97": [4.89, 3.71, 10.18], "Sc98": [5.78, 0.57, 9.27], "Sc99": [9.92, 5.15, 7.85], "Sc100": [8.43, 7.24, 2.36], "Sc101": [8.11, 6.07, 5.29], "Sc102": [7.8, 5.11, 10.37], "Sc103": [4.82, 6.47, 9.22], "Sc104": [1.11, 0.87, 6.58], "Sc105": [0.62, 1.41, 3.02]}}, "gap_in_hse06_ev": 5.51, "gap_in_r2scan_ev": 4.25, "levels": [{"charges": "0/−1", "above_valence_edge_in_hse06_ev": 5.15, "below_conduction_edge_in_hse06_ev": 0.36, "above_valence_edge_in_r2scan_ev": 4.19}, {"charges": "−1/−2", "above_valence_edge_in_hse06_ev": 5.43, "below_conduction_edge_in_hse06_ev": 0.08, "above_valence_edge_in_r2scan_ev": 4.34}, {"charges": "0/−2", "above_valence_edge_in_hse06_ev": 5.29, "below_conduction_edge_in_hse06_ev": 0.22, "above_valence_edge_in_r2scan_ev": 4.26}], "vertical_levels": [{"from_charge": "−1", "to_charge": "0", "above_valence_edge_in_hse06_ev": 4.11, "below_conduction_edge_in_hse06_ev": 1.41}, {"from_charge": "−2", "to_charge": "−1", "above_valence_edge_in_hse06_ev": 4.86, "below_conduction_edge_in_hse06_ev": 0.66}], "u_by_charge_in_hse06_ev": {"−1": 0.28}, "states_in_hse06": [{"charge": "0", "unpaired_electrons": 0, "lowest_of_the_charges_tried_at_fermi_levels": "below 5.15 eV", "unpaired_electrons_tried_in_either_method": [0], "starts": {"HSE06": 1, "r²SCAN": 2}, "largest_force_ev_per_angstrom": 0.024}, {"charge": "−1", "unpaired_electrons": 1, "carriers": "bound", "lowest_of_the_charges_tried_at_fermi_levels": "above 5.15 eV and below 5.43 eV", "correction_included_in_hse06_ev": 0.08, "atoms_with_most_spin": [{"atom": "Sc98", "spin": 0.36, "bonds": "O at 2.02, O at 2.10, O at 2.11, O at 2.18, O at 2.31 Å"}, {"atom": "Sc83", "spin": 0.18, "bonds": "O at 2.01, O at 2.08, O at 2.14, O at 2.24, O at 2.30, O at 2.30 Å"}], "unpaired_electrons_tried_in_either_method": [1], "starts": {"HSE06": 6, "r²SCAN": 7}, "largest_force_ev_per_angstrom": 0.023, "relaxed_positions_of_atoms_that_moved_over_0.15_angstrom": {"O27": [9.54, 1.04, 9.99], "Sc98": [5.86, 0.7, 9.18]}}, {"charge": "−2", "unpaired_electrons": 0, "carriers": "bound", "lowest_of_the_charges_tried_at_fermi_levels": "above 5.43 eV", "correction_included_in_hse06_ev": 0.32, "shortest_new_or_shortened_unbridged_contacts_between_the_films_cations": ["Sc75–Sc85 at 2.73 Å"], "trapped_pairs": [{"what": "a pair of electrons", "mainly_on": [{"atom": "Sc85", "share": 0.21, "bonds": "O at 2.08, O at 2.09, O at 2.10, O at 2.19, O at 2.25, O at 2.30, Sc at 2.73 Å"}, {"atom": "Sc75", "share": 0.18, "bonds": "O at 2.04, O at 2.10, O at 2.17, O at 2.20, O at 2.30, O at 2.51, Sc at 2.73 Å"}, {"atom": "Sc72", "share": 0.14, "bonds": "O at 2.06, O at 2.09, O at 2.09, O at 2.10, O at 2.17, O at 2.52 Å"}]}], "unpaired_electrons_tried_in_either_method": [0], "starts": {"HSE06": 1, "r²SCAN": 11}, "largest_force_ev_per_angstrom": 0.009, "relaxed_positions_of_atoms_that_moved_over_0.15_angstrom": {"O7": [5.29, 10.42, 2.25], "O13": [6.59, 3.89, 0.86], "O14": [6.71, 7.29, 5.72], "O17": [7.21, 2.3, 4.08], "Sc75": [6.22, 1.83, 1.83], "Sc80": [6.28, 0.97, 5.7], "Sc81": [5.49, 9.16, 3.89]}}]}